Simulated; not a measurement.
{"formula": "FeAl3", "space_group": "P4_2/mnm", "property": "self-trapping of a carrier as a small polaron", "of": {"carrier": "electron"}, "method": {"name": "r²SCAN supercell at one k-point, searched from several distortions in PBEsol, with the carrier's self-interaction avoided by taking its energy from an orbital of the distorted, neutral cell and its forces from a run with a twentieth of it", "program": "VASP 6.6.1, with our DFT code for the permittivities", "known_error": "In 34 cases in oxides and halides, of which only three were free holes, it agreed with measurement on whether a carrier traps itself."}, "notes": ["A starting distortion around a single atom was calculated for Fe, and for no other element. The ions of Fe are kept low-spin, and the method hasn't been tested on them.", "The remaining notes are on the crystal's structure and ground state.", "r²SCAN puts the magnetic metals Cr, Fe and Co too low in energy beside many of their compounds, so one that has been made can seem unstable, most of all where that element is among its competing phases.", "In an intermetallic compound, boride, carbide or silicide of a transition metal, the gap in r²SCAN can be too wide as well as too narrow."], "structure": {"cell": {"a": 6.239, "c": 6.265}, "sites": [["Fe", "4f", 0.1544, 0.1544, 0], ["Al", "4c", 0, 0.5, 0], ["Al", "8j", 0.344, 0.344, 0.2628]], "relaxed_in": "r²SCAN", "starting_structure": "a calculated one from the Alexandria database"}, "values": {"trapping_energy_eV": 0.0}, "ground_state": {"method": "r²SCAN", "program": "our DFT code", "energy_above_hull_meV_per_atom": 19, "magnetic_order": "none"}, "notes_on_the_results": {"notes": ["The supercell has 64 atoms, and its images lie 10.8 Å apart. In that cell, at one mean-value k-point, away from Γ, VASP relaxed two starting distortions with PBEsol, in which none bound the electron, and then the likeliest of them with r²SCAN. In r²SCAN, at that k-point, the undistorted cell's lowest empty orbital is 96% on Fe, counting only what lies within spheres about the atoms, which would miss much of it if it is s-like.", "No self-trapped electron was found. From the likeliest starting structure it spread too far to count as localised in both functionals, even when the forces that it exerts on the atoms were artificially increased. So the trapping energy is given as 0. A large polaron, wider than the cell, isn't ruled out."]}, "run_times": {"this_property": ["Our DFT code, r²SCAN single point (16 atoms, 36 k-points): 6 s on 4 vCPUs (Intel Xeon Platinum 8488C).", "Our DFT code, r²SCAN DFPT Γ-point phonons, permittivity and Born charges with their ground state (16 atoms, 5×5×5 k-mesh, further k-points of its own for the field's response): 42 s on 16 vCPUs (AMD EPYC)."]}}